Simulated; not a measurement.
{"formula": "Cu9Ta16O48", "space_group": "Fmmm", "property": "magnetic ground state among collinear orders", "method": {"name": "r²SCAN", "program": "dft", "known_error": "On oxides and halides that come out as metals without a U in our tests, it told rightly whether a magnet has a net moment or is an antiferromagnet in 25 of 44, and gave moments to 32 of 38 that have no magnetic order. Its competing phases and elements may have used any of our builds. Put on one zero, their energies agreed within 0.13 meV per atom in nine of ten, but about one magnetic run in fifty ended in another state."}, "notes": ["The moments are spins alone, and a site's is that within a sphere whose radius is about 0.4 of its atom's shortest bond.", "A label such as Cu1 counts that element's sites, in the structure's order.", "The values with spin–orbit coupling rest on a further run, with no atom moved and the spins started along c. All the others leave it out.", "r²SCAN binds monovalent Cu in oxides too weakly against divalent Cu and the metal, by about 0.1 eV for each Cu atom in our test against measurement. So it makes Cu₂O unstable against CuO and Cu, though the real one is stable.", "Without a U, r²SCAN can turn an insulating oxide or halide with moments into a metal.", "r²SCAN can give a metal moments that are too large, or that the real one lacks, and can choose the wrong order."], "caution": "Some of these results are doubtful; see the notes after them.", "values": {"magnetic_order": "ferromagnetic", "kind_of_order_is_decided_in_this_method": false, "net_moment_μB_per_formula_unit": 7.0, "magnetisation_T": 0.096, "site_moments_μB": {"Cu1": 0.56, "Cu2": 0.53, "Cu3": 0.55, "Cu4": 0.64, "Cu5": 0.49, "O3": 0.05, "O5": 0.05, "O6": 0.04, "O7": 0.05, "O8": 0.05, "O9": 0.06}, "spin_polarisation_at_fermi_level_percent": -100, "whole_band_gap_of_the_insulating_spin_eV": 2.42, "with_spin_orbit": {"sizes_of_spin_moments_μB": {"Cu": {"from": 0.49, "to": 0.64}}, "net_spin_moment_μB_per_formula_unit": 6.98}, "without_it_on_the_same_k_points": {"sizes_of_spin_moments_μB": {"Cu": {"from": 0.49, "to": 0.64}}, "net_spin_moment_μB_per_formula_unit": 7.0}, "list_of_orders": [{"order": "parallel spins", "energy_meV_per_magnetic_atom": 0}, {"order": "spins opposed in none of the Cu1–Cu4 pairs at 3.74 Å, all of the Cu2–Cu3 pairs at 3.76 Å, all of the Cu2–Cu4 pairs at 3.77 Å and all of the Cu1–Cu5 pairs at 3.77 Å", "energy_meV_per_magnetic_atom": 1.7}, {"order": "spins opposed in none of the Cu1–Cu4 pairs at 3.74 Å, all of the Cu2–Cu3 pairs at 3.76 Å, none of the Cu2–Cu4 pairs at 3.77 Å and none of the Cu1–Cu5 pairs at 3.77 Å", "energy_meV_per_magnetic_atom": 5.3}, {"order": "spins opposed in all of the Cu1–Cu4 pairs at 3.74 Å, all of the Cu2–Cu3 pairs at 3.76 Å, all of the Cu2–Cu4 pairs at 3.77 Å and all of the Cu1–Cu5 pairs at 3.77 Å", "energy_meV_per_magnetic_atom": 13.4}]}, "structure": {"cell": {"a": 15.035, "b": 15.06, "c": 15.076}, "sites": [["Cu", "4a", 0, 0, 0], ["Cu", "8d", 0.25, 0, 0.25], ["Cu", "8f", 0.25, 0.25, 0.25], ["Cu", "8g", 0.2486, 0, 0], ["Cu", "8h", 0, 0.2504, 0], ["Ta", "32p", 0.122, 0.1233, 0.3755], ["Ta", "32p", 0.1239, 0.127, 0.1261], ["O", "16m", 0, 0.1461, 0.1521], ["O", "16m", 0, 0.1476, 0.347], ["O", "16n", 0.0944, 0, 0.0933], ["O", "16n", 0.0998, 0, 0.3979], ["O", "16o", 0.0971, 0.1598, 0], ["O", "16o", 0.0974, 0.3413, 0], ["O", "32p", 0.1558, 0.0929, 0.2494], ["O", "32p", 0.1585, 0.2498, 0.3452], ["O", "32p", 0.2494, 0.0951, 0.0908]], "relaxed_in": "r²SCAN", "starting_structure": "a calculated one from the Materials Project"}, "ground_state": {"method": "r²SCAN", "program": "dft", "energy_above_hull_meV_per_atom": 4}, "notes_on_the_results": {"notes": ["By their coarse meshes of k-points, the list's energies can be several meV off.", "The polarisation is averaged over about 0.1 eV, and is negative since it favours the minority spin.", "The magnetic order is undecided, since the lowest states are too close to rank with confidence. One of them has a net moment of 1.4 μB per formula unit, and the values are for another.", "This is the lowest state found from 19 collinear starts. The list's distances and energies, per Cu, are from rougher runs with fewer k-points, on the structure relaxed from parallel spins. With the full k-points, and relaxed only where that promised a gain, the best other state lies 1.6 meV per Cu higher. The list leaves out further states, from +7.7 up.", "The ground state's Fermi level lies about 0.4 eV above a gap of about 0.7 eV, with 2 electrons between them for every 73 atoms, and about 0.5 eV below a gap of about 0.9 eV, with 7 holes between them for every 73 atoms. It is a half-metal, with its gap in the majority spin."]}}